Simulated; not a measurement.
{"formula": "Al8SbAs7", "space_group": "F-43m", "property": "point defect", "of": {"defect": "Cr on Al's site", "site": ["Al", "16e", 0.13, 0.13, 0.13]}, "method": {"name": "HSE06 supercell at one k-point, with the atoms relaxed from where r²SCAN left them after a search in PBEsol, and corrected for its size, with r²SCAN's changes of energy in a larger supercell of 128 atoms", "program": "VASP 6.6.1, with our DFT code for the band gap and the permittivities, and pydefect 0.10.1 for the correction", "known_error": "Twelve levels of V to Ni in five semiconductors, none an oxide or halide, lay 0.2 eV too near the valence band on average and up to 0.75; those tests had no larger supercell and no relaxation in the hybrid."}, "notes": ["Where Cr has a partly filled d or f shell, its levels are less sure, since its starting structures and spins are r²SCAN's, and a hybrid too can misplace such a shell.", "Only the nearest neighbours are listed, so longer bonds may be left out. An element's sites are numbered in the order in which the structure lists them.", "The remaining notes are on the crystal's structure and ground state.", "The gap in r²SCAN is typically 20 to 30% too narrow, by our tests.", "With spin–orbit coupling a gap in r²SCAN is usually too narrow, so it needn't be nearer the real one than the gap without."], "values": {"host_band_gap_eV": 1.69, "stable_charges": [1, 0, -1], "transition_levels": [{"charges": "+1/0", "above_valence_band_eV": 0.2, "below_conduction_band_eV": 1.49}, {"charges": "0/-1", "above_valence_band_eV": 1.02, "below_conduction_band_eV": 0.67}], "capture_of_a_carrier": {"charge_before": -1, "captures": "hole", "zero_phonon_line_eV": 1.02, "relaxation_energy_eV": 0.14, "mean_phonon_energy_meV": 34, "huang_rhys_factor": 4.2, "classical_barrier_to_nonradiative_capture_eV": 1.33, "emission_peak_if_radiative_eV": 0.88, "emission_width_at_300_K_eV": 0.22}}, "structure": {"cell": {"a": 11.485}, "sites": [["Al", "16e", 0.13, 0.13, 0.13], ["Al", "16e", 0.6246, 0.6246, 0.6246], ["Sb", "4a", 0, 0, 0], ["As", "4b", 0.5, 0.5, 0.5], ["As", "24g", 0.5004, 0.25, 0.25]], "relaxed_in": "r²SCAN", "starting_structure": "an ordered model of a disordered alloy, made by putting other elements into a structure from the Materials Project or the Crystallography Open Database and relaxing it with the learned potential PET-OMat"}, "ground_state": {"method": "r²SCAN", "program": "our DFT code", "energy_above_hull_meV_per_atom": 20, "magnetic_order": "none"}, "notes_on_the_results": {"notes": ["Charges from +3 to −3 were calculated, in a supercell of 64 atoms whose images lie 11.5 Å apart. There, at one mean-value k-point, away from Γ, VASP relaxed 74 defect structures with PBEsol, and then, with r²SCAN, the best at each charge that the defect held. A relaxation stops, often at its first step in the second functional, once it is predicted to gain under 4 meV more in the first or 8 meV in the second, and that gain is counted. One that runs out of steps may have up to 50 meV left. The size correction (after Kumagai and Oba) uses a static permittivity of 10.5. Each of two sites of Al had its own search through the charges. The numbers here are for the site Al1, on which the defect costs least in r²SCAN, to within 0.05 eV, at a charge of 0.", "VASP then relaxed the perfect cell and six of the defect's structures in HSE06, on the same lattice. The perfect cell's atoms moved by up to 0.01 Å, which gained 0.01 eV, and the defect's structures were given the same moves beforehand. The valence-band top is the perfect cell's highest level, moved by r²SCAN's step from its k-point to the true top. The gap of 1.69 eV is HSE06's by our DFT code on r²SCAN's structure, plus the 0.04 eV by which relaxing widened it at the cell's k-point. These values leave out spin–orbit coupling, which narrows the ground state's gap by 0.12 eV.", "With r²SCAN, VASP also relaxed the states that are stable or nearly so in a larger supercell, of 128 atoms whose images lie 16.2 Å apart, and corrected them likewise. That changed their energies by +0.04 eV at +1, +0.11 eV at 0, +0.11 eV at −1 and +0.09 eV at −2. HSE06 wasn't run in that cell, and its energies at those charges are given the same changes.", "As the Fermi level rises through the gap, the defect's charge goes from +1 to 0, then −1. (+1/0) lies 0.20 eV above the valence-band top and 1.49 eV below the conduction-band bottom. (0/−1) lies 1.02 eV above the valence-band top and 0.67 eV below the conduction-band bottom.", "Counting from the valence-band top, the study from r²SCAN's energies, in HSE06's gap of 1.65 eV on r²SCAN's structure, has (+1/0) at 0.42 eV; (0/−1) at 1.22 eV.", "At a charge of +1, with two unpaired electrons and 78% of the atoms' spin on one Cr, it has 3 As at 2.46 Å and 1 Sb at 2.61 Å, where Al had 3 As at 2.46 Å and 1 Sb at 2.58 Å. At a charge of 0, with three unpaired electrons and 86% of the atoms' spin on one Cr, it has 3 As at 2.47 to 2.49 Å and 1 Sb at 2.63 Å, where Al had 3 As at 2.46 Å and 1 Sb at 2.58 Å. At a charge of −1, with four unpaired electrons and 92% of the atoms' spin on one Cr, it has 3 As at 2.50 Å and 1 Sb at 2.62 Å, where Al had 3 As at 2.46 Å and 1 Sb at 2.58 Å.", "In HSE06 some of the charge is in a band at a charge of −3, so that state is left out.", "The defect's own relaxation in HSE06 gained 0.04 eV at +3, 0.04 eV at +1, 0.02 eV at 0, 0.01 eV at −1 and 0.03 eV at −2.", "At a charge of −1 the defect can capture a hole from the valence-band top, which frees 1.02 eV. The atoms then move, by 1.7 amu^½ Å in mass-weighted distance, and give 0.14 eV to phonons, so the emission peaks at 0.88 eV. Of that relaxation, 0.03 eV is the correction for the cell's size, mostly for the ions' polarisation beyond it. The motion and its forces are only those within the cell. By the forces that set off that motion, the phonons' mean energy is 34 meV, and so the Huang–Rhys factor is 4.2. That makes the band 0.17 eV wide at half its height in the cold, and 0.22 eV at 300 K. The two states' parabolas cross 1.3 eV up, which is the classical barrier to capture without light. Any error in HSE06's gap passes into these energies. Stiff modes rule the phonons' mean energy, so the Huang–Rhys factor is a lower bound. This isn't the light of a transition within Cr's own d or f shells, which wasn't calculated. In our one test, HSE06 put the emission of C in GaN 0.6 eV too low.", "The levels on the other site are only for information, and are from r²SCAN's energies in the first supercell, counted from HSE06's valence-band top. On Al2 it costs 0.23 eV more in mid-gap, and has (+1/0) at 0.20 eV; (0/−1) at 0.99 eV."]}, "run_times": {"this_property": ["Our DFT code, r²SCAN single point (16 atoms, 3×3×3 k-mesh): 7 s on 4 vCPUs (AMD EPYC).", "Our DFT code, HSE06 single point (16 atoms, 4×4×4 k-mesh): 30 s on 16 vCPUs (AMD EPYC).", "Our DFT code, r²SCAN single point with band energies (16 atoms, 4×4×4 k-mesh, bands at 4 k-points): 11 s on 4 vCPUs (AMD EPYC).", "Our DFT code, r²SCAN DFPT Γ-point phonons, permittivity and Born charges with their ground state (16 atoms, 4×4×4 k-mesh, 4×4×4 k-mesh for the density and further k-points of its own for the field's response): 36 s on 16 vCPUs (AMD EPYC).", "pydefect, finite-size charge corrections, 86 runs: 2 to 4 s each on 4 vCPUs (Intel Xeon), summing to 3.1 min.", "Its runs, timed or not, include those on the perfect crystal, and the semilocal search for the defect's structures."]}}